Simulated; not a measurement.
{"formula": "AgMoCl6", "space_group": "P-1", "property": "band gap", "method": {"name": "HSE06, without phonons or spin–orbit coupling", "program": "dft", "known_error": "In our one test on a magnet of a 4d or 5d metal HSE06's gap was about 2 eV wider than the measured one, and in 44 magnetic insulators of 3d metals it missed by 0.7 eV on average."}, "notes": ["Whether the gap is direct is judged in the zone of the magnetic cell, which is twice as large as the crystal's primitive cell and folds its bands.", "An atomic sphere holds only a third to three quarters of a 4d or 5d ion's spin.", "The remaining notes are on the crystal's structure and ground state.", "r²SCAN+U+rVV10 can choose the wrong magnetic order, or give one to a crystal that really has none.", "With a U, an order of the d orbitals can distort a crystal far more than it really does."], "caution": "The crystal's structure or ground state is in some doubt; see the notes after the results.", "values": {"band_gap_eV": 0.25, "gap_type": "indirect, but nearly direct", "least_direct_gap_eV": 0.27, "sizes_of_the_largest_moments_within_atomic_spheres_μB": {"Mo": 1.08, "Ag": 0.11}}, "structure": {"cell": {"a": 5.786, "b": 6.289, "c": 10.695, "alpha": 88.91, "beta": 88.23, "gamma": 88.88}, "sites": [["Ag", "2i", 0.003, 0.5136, 0.1924], ["Mo", "1a", 0, 0, 0], ["Mo", "1h", 0.5, 0.5, 0.5], ["Cl", "2i", 0.2246, 0.1582, 0.1531], ["Cl", "2i", 0.2438, 0.2285, 0.4972], ["Cl", "2i", 0.2448, 0.1425, 0.8388], ["Cl", "2i", 0.2485, 0.682, 0.0105], ["Cl", "2i", 0.2794, 0.6749, 0.663], ["Cl", "2i", 0.2851, 0.6966, 0.3505]], "relaxed_in": "r²SCAN+U+rVV10 (U = 2.7 eV on Mo)", "starting_structure": "a guess, made by putting other elements into another crystal's structure, and relaxing or resizing it with learned potentials"}, "ground_state": {"method": "r²SCAN+U+rVV10", "program": "dft", "energy_above_hull_meV_per_atom": 12, "band_gap_eV": 0.0, "magnetic_order": "antiferromagnetic", "kind_of_order_is_decided_in_this_method": false}, "notes_on_the_results": {"notes": ["The remaining notes are on the crystal's structure and ground state.", "The crystal's relaxation began in space group P4_2/m with 16 atoms in the primitive cell, and didn't keep that symmetry.", "The magnetic order is undecided, since the lowest states are too close to rank with confidence.", "The crystal comes out as a metal with its U, which suits insulators: a U favours moments, and an order of charges or orbitals that would open a gap can be missed."]}, "run_times": {"this_property": ["HSE06 single point with band energies, 3 runs (32 atoms, 12 k-points, spin-polarised): from 3.9 min (bands at 8 k-points) to 5.1 min (bands at 14 k-points) on 32 vCPUs (Intel Xeon), summing to 13 min.", "PBEsol+U single point, 7 runs (32 atoms, 8 k-points, spin-polarised): 35 to 66 s each on 4 vCPUs (Intel Xeon), summing to 6.8 min.", "PBEsol+U search for the lowest filling of the orbitals (32 atoms, 8 k-points, spin-polarised, light settings): 2.6 min on 16 vCPUs (AMD EPYC).", "Together these used 8.3 vCPU-hours."]}}